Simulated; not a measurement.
{"formula": "Y5In2Ge2", "space_group": "Cmce", "property": "orbital make-up of the electronic states", "method": {"name": "r²SCAN, with Löwdin's projections of the states", "program": "our DFT code", "known_error": "In our tests on 61 crystals, our DFT code and VASP agreed within 0.05 eV on a centre and 1 point on a share nine times in ten, but another choice of orbitals often changes a share by 10 to 60% of itself, and typically moves a centre by 0.1 eV, or by 0.3 for an early metal's d and 0.7 for a metal's p."}, "notes": ["Our DFT code projects the states on free atoms' orbitals, made orthogonal by Löwdin's method, and our own script averages over energy, so counts and shares are approximate.", "A shell's centre is the mean energy of the middle 80% of its filled states, over all its element's atoms, and its marks are the means around their 10% and 90% points. Its count includes its share of the bonds, so a formally empty shell has one too.", "Energies are from the Fermi level, and states are counted down to −17 eV. A shell may have gaps between its marks, so its centre is a mean and needn't be a level. Weight in a distant band can pull a mark far out, and the centre too.", "Densities of states are of both spins, and are converged to about 5%, except beside narrow peaks and in dips. Those at the Fermi level are averaged over about 0.1 eV, so beside a steep edge they take in its tail.", "The rest of the states lies in shells that aren't named, such as most elements' outer s, or in no orbital, as between the atoms. Most metals' empty p shells aren't projected on, so their neighbours' counts and shares take in part of that weight.", "The d shell of Y is wide enough to take in part of the neighbours' states, so its weight in the filled states and at the Fermi level can be too high.", "These states are calculated without spin–orbit coupling, which would split In 5p."], "values": {"filled_shells": {"Y 4d": {"electrons_per_atom": 2.0, "centre_eV": -1.79, "lower_mark_eV": -6.0, "upper_mark_eV": -0.3}, "In 5s": {"electrons_per_atom": 1.3, "centre_eV": -5.49, "lower_mark_eV": -6.3, "upper_mark_eV": -3.4}, "In 5p": {"electrons_per_atom": 2.4, "centre_eV": -1.4, "lower_mark_eV": -3.6, "upper_mark_eV": -0.4}, "Ge 4s": {"electrons_per_atom": 1.4, "centre_eV": -8.32, "lower_mark_eV": -9.2, "upper_mark_eV": -6.6}, "Ge 4p": {"electrons_per_atom": 3.1, "centre_eV": -2.15, "lower_mark_eV": -3.5, "upper_mark_eV": -0.8}}, "states_at_the_fermi_level_per_eV_per_atom": 0.66, "mean_states_per_eV_per_atom_in_ranges_from_the_fermi_level": {"−1.5 to 0 eV": 0.76, "−0.3 to 0 eV": 0.56, "0 to 0.3 eV": 0.61, "0 to 1.5 eV": 0.67}, "shares_at_the_fermi_level_percent": {"Y 4d": 63, "In 5p": 26, "Ge 4p": 5, "In 5s": 1, "the rest": 4}, "states_at_the_fermi_level_per_eV_per_atom_of_its_element": {"Y 4d": 0.75, "In 5s": 0.04, "In 5p": 0.78, "Ge 4s": 0.013, "Ge 4p": 0.14}}, "structure": {"cell": {"a": 15.631, "b": 7.902, "c": 7.777}, "sites": [["Y", "4a", 0, 0, 0], ["Y", "16g", 0.1259, 0.1718, 0.3332], ["In", "8d", 0.2139, 0, 0], ["Ge", "8f", 0, 0.1374, 0.6404]], "relaxed_in": "r²SCAN", "starting_structure": "a calculated one from the Alexandria database"}, "ground_state": {"method": "r²SCAN", "program": "our DFT code", "energy_above_hull_meV_per_atom": 78, "magnetic_order": "none"}, "notes_on_the_results": {"notes": ["Within 1.5 eV of the Fermi level the density of states, per eV and atom and averaged over about 0.1 eV, is highest (1.03) at −1.40 eV. Within 1.5 eV of the Fermi level it is lowest (0.51) at −0.20 eV."]}, "run_times": {"this_property": ["Our DFT code, r²SCAN single point with density of states (18 atoms, 5×5×5 k-mesh, 900-point k-mesh for the density of states): 2.1 min on 16 vCPUs (Intel Xeon)."]}}